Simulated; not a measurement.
{"formula": "Na2ZnGeS4", "space_group": "I-4", "property": "effective masses", "method": {"name": "r²SCAN without spin–orbit coupling or phonons, as the bare bands' conductivity masses, averaged over each edge's carriers at 300 K", "program": "The DFT code and BoltzTraP2 26.3.1", "known_error": "In our tests against HSE06 with spin–orbit coupling, r²SCAN's mean masses were 8% off for the electrons of 12 semiconductors and 13% off for the holes of nine, which were mostly too light."}, "notes": ["A carrier's mass is the harmonic mean over directions.", "The distance to the next band is the least at one k-point, among the states within 0.1 eV of the edge.", "The remaining notes are on the crystal's structure and ground state.", "The gap in r²SCAN is typically 20 to 30% too narrow, by our tests."], "values": {"electron_mass_mₑ": 0.38, "electron_masses_by_direction_mₑ": {"in the ab plane": 0.37, "along c": 0.41}, "electron_density_of_states_mass_mₑ": 0.37, "effective_density_of_conduction_states_at_300_K_per_cm3": 5.6e+18, "conduction_bottom_at": "Γ", "distance_to_the_next_conduction_band_eV": 1.12, "hole_mass_mₑ": 0.92, "hole_masses_by_direction_mₑ": {"in the ab plane": 1.3, "along c": 0.57}, "hole_density_of_states_mass_mₑ": 0.9, "effective_density_of_valence_states_at_300_K_per_cm3": 2.1e+19, "valence_top_at": "Γ", "distance_to_the_next_valence_band_eV": 0.39}, "structure": {"cell": {"a": 6.353, "c": 9.014}, "sites": [["Na", "2a", 0, 0, 0], ["Na", "2c", 0, 0.5, 0.25], ["Zn", "2b", 0, 0, 0.5], ["Ge", "2d", 0, 0.5, 0.75], ["S", "8g", 0.1847, 0.2654, 0.6217]], "relaxed_in": "r²SCAN", "starting_structure": "a calculated one, made by putting other elements into a structure from the Materials Project or the Crystallography Open Database and relaxing it with the learned potential PET-OMat"}, "ground_state": {"method": "r²SCAN", "program": "dft", "energy_above_hull_meV_per_atom": 11, "magnetic_order": "none"}, "run_times": {"this_property": ["r²SCAN single point with band energies, 3 runs (8 atoms, 4×4×4 k-mesh): from 15 s (bands at 24 k-points) to 19 s (bands at 137 k-points) on 4 vCPUs (Intel Xeon), summing to 51 s.", "r²SCAN single point with band energies, 3 runs (8 atoms, 4×4×4 k-mesh): from 13 s (bands at 192 k-points) to 17 s (bands at 320 k-points) on 16 vCPUs (Intel Xeon), summing to 43 s.", "BoltzTraP2, band interpolation and Boltzmann transport (8 atoms, 4 bands, 369 irreducible k-points): 17 s on 4 vCPUs (Intel Xeon).", "Together these used 16 vCPU-minutes."]}}